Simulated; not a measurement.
{"formula": "Li6HfTi2N6", "space_group": "P-3", "property": "band gap", "method": {"name": "HSE06, without phonons or spin–orbit coupling, but for the values that name the coupling", "program": "dft", "known_error": "In our tests on 150 semiconductors to which it gave 1 to 4 eV, HSE06 missed the measured gap by 0.3 eV on average, and was up to about 1 eV too narrow in ionic ones."}, "notes": ["The change that spin–orbit coupling makes to the gap is from HSE06 made self-consistent with it."], "structure": {"cell": {"a": 5.457, "c": 5.388}, "sites": [["Li", "6g", 0.0284, 0.3516, 0.3761], ["Hf", "1a", 0, 0, 0], ["Ti", "2d", "1/3", "2/3", 0.9557], ["N", "6g", 0.0162, 0.3463, 0.7807]], "relaxed_in": "r²SCAN", "starting_structure": "a calculated one, made by putting other elements into a structure from the Materials Project or the Crystallography Open Database and relaxing it with the learned potential PET-OMat"}, "values": {"band_gap_eV": 2.62, "gap_type": "indirect", "valence_top_at": "Γ", "conduction_bottom_at": "L", "least_direct_gap_eV": 3.35, "least_direct_gap_at": "M", "band_gap_with_spin_orbit_eV": 2.59, "least_direct_gap_with_spin_orbit_eV": 3.34}, "ground_state": {"method": "r²SCAN", "program": "dft", "energy_above_hull_meV_per_atom": 23, "band_gap_eV": 1.87, "band_gap_with_spin_orbit_eV": 1.85, "magnetic_order": "none"}, "run_times": {"this_property": ["HSE06 single point with band energies, 2 runs (15 atoms): 19 s (3×3×3 k-mesh, bands at 2 k-points) and 23 s (81 k-points, bands at 4 k-points) on 16 vCPUs (Intel Xeon).", "HSE06+SOC single point with band energies (15 atoms, 3×3×3 k-mesh, bands at 2 k-points): 2.0 min on 16 vCPUs (Intel Xeon).", "Together these used 43 vCPU-minutes."]}}